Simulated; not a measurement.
{"formula": "Rb2PaU2S6", "space_group": "C2/m", "property": "magnetic ordering temperature, exchange couplings and magnons", "method": {"name": "r²SCAN+rVV10 fit to collinear orders' energies, with a classical Monte Carlo", "program": "The DFT code and UppASD 6.0.2", "known_error": "Our tests had too few crystals with such spins to give its error."}, "notes": ["These values belong to the calculated collinear order, which may well not be the real one, and another order would have others.", "Because of the f moments of Pa and U, none of the figures below is given as a value.", "The Curie–Weiss temperature is much rougher than an ordering temperature, and can have the wrong sign where couplings compete.", "The remaining notes are on the crystal's structure and ground state.", "Few compounds of Pa have been made, so a missing competing phase is likelier than usual.", "A partly filled 5f shell has several states in r²SCAN, and a calculation can end in one that is up to 0.1 eV per atom above the lowest, with another gap and another ranking of the magnetic orders.", "The ground state's moments on protactinium and uranium are the spins alone, without the orbital moments that spin–orbit coupling brings. The real moments on protactinium and uranium, and their order, may be quite different, or they may vanish.", "r²SCAN puts the filled 5f levels of protactinium and uranium too high and the empty ones too low, so the real gap may be much wider than r²SCAN's.", "The ground state's two gaps alone don't show whether spin–orbit coupling has inverted the bands.", "With spin–orbit coupling a gap in r²SCAN+rVV10 is usually too narrow, unless the bands are inverted, so it needn't be nearer the real one than the gap without.", "r²SCAN+rVV10 can choose the wrong magnetic order, or give one to a crystal that really has none."], "caution": "Some of these results are doubtful; see the notes after them.", "structure": {"cell": {"a": 7.061, "b": 12.183, "c": 8.147, "beta": 106.77}, "sites": [["Rb", "4g", 0, 0.1682, 0], ["Pa", "2c", 0, 0, 0.5], ["U", "4h", 0, 0.3346, 0.5], ["S", "4i", 0.2599, 0, 0.3059], ["S", "8j", 0.2271, 0.1644, 0.6929]], "relaxed_in": "r²SCAN+rVV10", "starting_structure": "a calculated one from the Alexandria database"}, "values": {"curie_temperature_K": null}, "ground_state": {"method": "r²SCAN+rVV10", "program": "dft", "energy_above_hull_meV_per_atom": 36, "magnetic_order": "ferromagnetic", "kind_of_order_is_decided_in_this_method": false}, "notes_on_the_results": {"notes": ["Those differ slightly, which adds to the error of any difference between the runs, and can by itself fail a check.", "The couplings are from the energies of collinear orders, with the relaxed crystal held. 15 runs were made, in cells of up to 22 atoms, of which 1 is left out, for moments that changed their sizes or directions. The k-meshes have 30 to 63 points.", "They are fitted to E = −Σ J e·e over pairs of unit vectors, so a positive J favours parallel spins. There are 8 couplings, out to 8.1 Å, which take in those of longer bonds. Of the couplings, 1 is too small to tell from none, and taken as none. The fit has no separate term for 8 bonds within that reach, the shortest at 7.06 Å, so their couplings are either missing or taken in by others. The fit misses the energies by 0.04 meV per spin, where those energies span 45 meV per spin. The spins are Pa 1.0 and U 3.0 μB, by the orders' net moments. Spin–orbit coupling is left out, and the functional describes the f moments of Pa and U badly, so what follows may be far from the truth.", "The chief couplings in meV, each with the first atom's number of such neighbours: U–U +18.1 (1 at 4.03 Å), +15.7 (2 at 4.09 Å), +2.6 (4 at 7.04 Å); Pa–U +6.3 (2 at 4.07 Å), +4.4 (4 at 4.07 Å); Pa–Pa +1.4 (4 at 7.04 Å), −1.5 (2 at 7.06 Å).", "All of one atom's couplings add up to: Pa +32.7, U +74.9 meV.", "In the model this order is stable against every small turn, so no spiral, canting or other order lies lower.", "In a classical Monte Carlo (UppASD) it orders at 123 K, against 259 K in mean field. In one direction its order has next to no stiffness, since its layers or chains are hardly coupled or since couplings cancel, and a lone layer or chain of such spins never quite orders. So the Monte Carlo's figure is only an estimate: the temperature at which the order spreads across the finite sample that was simulated, or across one of its layers. Whether and where the real crystal orders would depend on its anisotropy and on quantum fluctuations, which are left out. The Curie–Weiss temperature is +257 K for these classical spins.", "Magnons, by UppASD's linear spin-wave theory without anisotropy: their band is 84 meV wide, and some spins twist almost freely, at least in one direction, so no stiffness is given for the long waves.", "With the same couplings, quantum spins that all had one S would have mean-field and Curie–Weiss temperatures (S + 1)/S times as large as these classical ones. But the model's moments differ in size, and if the real spins do too, no such factor holds.", "The remaining notes are on the crystal's structure and ground state.", "The magnetic order is undecided, since the lowest states are too close to rank with confidence.", "The gap depends on the order: in r²SCAN+rVV10 and on the same k-points, another state, with opposed spins and no net moment, has a gap that is 0.10 eV wider."]}, "run_times": {"this_property": ["r²SCAN+rVV10 single point, 12 runs (spin-polarised): from 42 s (11 atoms, 63 k-points) to 6.2 min (22 atoms, 30 k-points) on 16 vCPUs (Intel Xeon), summing to 28 min.", "r²SCAN+rVV10 single point, 3 runs (22 atoms, 32 k-points, spin-polarised): 31 to 48 s each on 16 vCPUs (Intel Xeon), summing to 1.9 min.", "UppASD, classical Heisenberg Monte Carlo temperature scan with the model's ground state and spin waves (3 spins and 16 couplings per cell, supercells of some thousands of spins): 44 s on 16 vCPUs (AMD EPYC).", "Together these used 8.2 vCPU-hours."]}}